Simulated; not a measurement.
{"what": "the Si 2p and O 1s XPS lines at a defect", "defect": "a vacancy of O", "place": "1.6 Å into the amorphous SiO₂ from interface 2, the first interface of SiO₂ with HfO₂", "stack": "HfO₂/SiO₂ on Si(110)", "series": ["XPS lines: the O vacancy in a stack of HfO₂/SiO₂ on Si(110), by its depth at interface 2, the first interface of SiO₂ with HfO₂"], "model": "The clean cell has 290 atoms and is 10.9 × 11.5 Å in the plane. It repeats 15 Å of Si, 5 Å of amorphous SiO₂, 10 Å of amorphous HfO₂ and 5 Å of amorphous SiO₂, with no vacuum. The cell is a periodic stack of 15 Å of Si(110), at its own r²SCAN lattice in the plane, and 10 Å of amorphous HfO₂, of about 8.9 g/cm³, with 5 Å of amorphous SiO₂ between them on each side. The channel's two faces have 20 Si–O and 4 Si–H bonds. The film has just enough oxygen to close every shell. The learned potentials NEP89 and PET-MAD melted the film and cooled it over about 160 ps, with restraints that kept the faces' chosen bonds, the layers and a small dipole, and kept it from crystallising. It was chosen from several such quenches for a clean gap and a weak field in the channel, in r²SCAN. r²SCAN made and undid 24 defects in it, to let it settle, and relaxed its atoms and its period. A real interface has many local structures, and this is only one model.", "method": "XPS binding energies by ΔSCF in VASP 6.6.1, with plane waves to 420 eV and PAW potentials, in the screened hybrid HSE06, the meta-GGA r²SCAN and the GGA PBEsol, each self-consistent. A binding energy is the total energy with one core electron taken from one atom, less the ground state's, with the atoms held. The valence electrons relax about the hole. The hole is spherical and has no spin, and the other core electrons are frozen, so there are no multiplets, spin–orbit splittings, satellites or widths. The structures were relaxed beforehand in our DFT code's HSE06. The runs have the one k-point (¼, ¼, ¼). The electron leaves the cell, and the hole's periodic images are removed by this study's own solution of Komsa and Pasquarello's model, with the layers' calculated optical permittivities. That leaves a lone hole at its nearest interface, with the thick layer on each side going on for ever, and with any layer of under 8.5 Å between them as it is. No layer has free carriers. The defect has the lowest form that a search found near its site, from starts that were built by rule or proposed by learned potentials. It's named as it was built, and its bonds show what it became. Only a few of the added and near atoms have a hole. Most near ones were picked for a bond to an added atom or for the largest change of their potential in our DFT code, so they aren't typical. Each charge has the spin that a search for lower electronic states found in our DFT code, and keeps it with the hole. Of the charges that stayed at the defect, those given are up to three that HSE06 has lowest as the Fermi level crosses the gap of Si, with the one at its top, and the neutral one of a bare O vacancy. None under −4 was tried, and those over +4 only for some impurities and added protons. The defect's own images are removed by that model too, with static permittivities, and its cell is lined up with the clean stack at the far atoms. The PAW files are H, Hf_sv_GW, O and Si_GW. VASP's warning from BRMIX comes once, as a charged cell's run starts from neutral atoms' densities, and is harmless there. Where mixing didn't settle, a run went on by direct minimisation, and any error from FEXCP is that first try's.", "known_errors": "Against measurements, this study's HSE06 values (r²SCAN's at metals) were off on average by 0.32 eV (28.4%) in 55 shifts of atoms at interfaces or defects (with the right sign in 50 of the 51 of 0.3 eV or more), 0.33 eV (12.1%) in 16 shifts between layers (with the right sign in 16 of the 16 of 0.3 eV or more) and 0.42 eV (42% of a typical shift of 1 eV) in 38 lines counted from another element's or from a metal's Fermi level. Our marks are 25% with nine right signs in ten for each of the first two groups, and 0.5 eV for the third. By those, the first misses. Without GeO₂'s values, whose miss led us to change Ge's PAW file, the first group was 0.29 eV (26.6%) off, and the first misses. 49 more measured values have no calculated one. A measured peak's assignment to a bonding is itself often inferred, and some were measured on another shell, as Ga's and Ge's 3d. Of the shifts in the first two groups, Si's 36 were 0.20 eV (10.8%) off; O's 12 were 0.50 eV (32.1%) off. As a test of the frozen core, HSE06's shifts between gas molecules were set against all-electron ΔSCF in PySCF: Si 2p was, on average over 5 shifts, 0.26 eV (12%) too large; O 1s was, on average over 15 shifts, 0.02 eV (1%) off. In r²SCAN, a cell of twice the area moved six shifts in three clean stacks by up to 0.04 eV (4% of a shift of 1 eV), and a 4 × 4 mesh of k-points by up to 0.01. A shift between two layers includes this model's interface dipole. Its error can only be judged from the band offsets, which have the functional's own error too. In our DFT code's HSE06 its barrier for holes from Si into amorphous SiO₂, as a mean over its interfaces, is 0.91 eV (20%) under the median of 4 laboratories' measurements. In our DFT code's HSE06 its barrier for holes from amorphous HfO₂ into amorphous SiO₂, as a mean over its interfaces, is 0.26 eV (25%) under the median of 2 laboratories' measurements. Over this study's defects the size checks average 0.02, 0.03 and 0.07 eV at charges 0, ±1 and ±2 (about 9, 3 and 6% of the initial-state changes), though far-reaching forms have none. At ±3 and ±4, where few have one, the correction for the defect's images averages 0.4 eV (25%). No higher charge has one, so those are the least sure. ", "conventions": "A shift is positive where the binding energy is higher, and counts from a layer's mean line in the clean stack: Si 2p from that of the Si and O 1s from that of the amorphous SiO₂ between interfaces 1 and 2. A mean line is that of the layer's regular inner atoms, with their mean initial state and the mean screening of up to three of them. A shift's initial-state part is that of the core's Kohn–Sham level in the ground state, and its final-state part is the rest, which comes from how the hole is screened. Each binding energy is calculated as a difference from the same line in a gas, and put on an absolute scale by the measured Si 2p at 107.3 eV in SiH₄ (as given in Ozaki, arXiv:1607.05544, 2016) and O 1s at 539.9 eV in H₂O (as given in Huang, J. Chem. Theory Comput., 20, 7990, 2024). A shift uses no measured value. The valence edge of Si is its bulk's, at the layer's middle in the clean stack, in each functional's own bands, and a crystal's includes spin–orbit coupling. Its distance from this cell's last filled level is our DFT code's, with r²SCAN's for PBEsol. A measurement from the Fermi level is higher by that level's height over the edge. An IAO charge is an atom's charge in our DFT code's intrinsic atomic orbitals, in HSE06, without the hole. Atoms keep their numbers in the clean stack. A depth counts from the plane that divides two layers, which an interface's own atoms can lie on either side of. Interface 1 is the upper (110) face of Si under SiO₂. Interface 2 is the first interface of SiO₂ with HfO₂. Interface 3 is the second interface of SiO₂ with HfO₂. Interface 4 is the lower (110) face of Si under SiO₂. Added atoms follow the last. A change is an atom's binding energy with the defect, less its own in the clean stack. Places in Å count from the defect's centre, with z across the layers. A size check is what a cell of twice the area, relaxed again, would add to a line's initial-state part, going by the potential at that atom in our DFT code's HSE06. The values don't include it.", "mean_lines_of_the_clean_stack": [{"line": "Si 2p", "layer": "Si", "inner_atoms": 48, "of_which_a_hole_counts_in_the_mean": 1, "shift_eV": "the zero", "Si 2p binding energy from the valence edge of Si, eV": {"HSE06": 99.12, "r²SCAN": 99.26, "PBEsol": 99.57}, "standard_deviation_of_their_initial_state_shifts_in_PBEsol_eV": 0.06, "slope_of_the_layer's_initial_state_shifts_along_z_in_PBEsol_eV_per_nm": 0.02, "part of the line that is screening by the other layers, in the continuum model, eV": 0.03}, {"line": "Si 2p", "layer": "amorphous SiO₂ between interfaces 1 and 2", "inner_atoms": 9, "of_which_a_hole_counts_in_the_mean": 3, "shift_eV": {"HSE06": 3.37, "r²SCAN": 3.46, "PBEsol": 3.07}, "Si 2p binding energy from the valence edge of Si, eV": {"HSE06": 102.49, "r²SCAN": 102.73, "PBEsol": 102.64}, "standard_deviation_of_their_initial_state_shifts_in_PBEsol_eV": 0.2, "slope_of_the_layer's_initial_state_shifts_along_z_in_PBEsol_eV_per_nm": 0.42, "part of the line that is screening by the other layers, in the continuum model, eV": -0.66}, {"line": "O 1s", "layer": "amorphous SiO₂ between interfaces 1 and 2", "inner_atoms": 19, "of_which_a_hole_counts_in_the_mean": 3, "shift_eV": "the zero", "O 1s binding energy from the valence edge of Si, eV": {"HSE06": 531.88, "r²SCAN": 532.19, "PBEsol": 532.32}, "standard_deviation_of_their_initial_state_shifts_in_PBEsol_eV": 0.23, "slope_of_the_layer's_initial_state_shifts_along_z_in_PBEsol_eV_per_nm": 0.42, "part of the line that is screening by the other layers, in the continuum model, eV": -0.62}, {"line": "O 1s", "layer": "amorphous HfO₂", "inner_atoms": 29, "of_which_a_hole_counts_in_the_mean": 3, "shift_eV": {"HSE06": -1.73, "r²SCAN": -1.76, "PBEsol": -1.64}, "O 1s binding energy from the valence edge of Si, eV": {"HSE06": 530.15, "r²SCAN": 530.42, "PBEsol": 530.68}, "standard_deviation_of_their_initial_state_shifts_in_PBEsol_eV": 0.32, "slope_of_the_layer's_initial_state_shifts_along_z_in_PBEsol_eV_per_nm": -0.18, "part of the line that is screening by the other layers, in the continuum model, eV": 0.01}, {"line": "Si 2p", "layer": "amorphous SiO₂ between interfaces 3 and 4", "inner_atoms": 11, "of_which_a_hole_counts_in_the_mean": 3, "shift_eV": {"HSE06": 3.28, "r²SCAN": 3.4, "PBEsol": 3.05}, "Si 2p binding energy from the valence edge of Si, eV": {"HSE06": 102.41, "r²SCAN": 102.66, "PBEsol": 102.62}, "standard_deviation_of_their_initial_state_shifts_in_PBEsol_eV": 0.23, "slope_of_the_layer's_initial_state_shifts_along_z_in_PBEsol_eV_per_nm": 0.2, "part of the line that is screening by the other layers, in the continuum model, eV": -0.57}, {"line": "O 1s", "layer": "amorphous SiO₂ between interfaces 3 and 4", "inner_atoms": 14, "of_which_a_hole_counts_in_the_mean": 3, "shift_eV": {"HSE06": -0.12, "r²SCAN": -0.11, "PBEsol": -0.07}, "O 1s binding energy from the valence edge of Si, eV": {"HSE06": 531.76, "r²SCAN": 532.08, "PBEsol": 532.25}, "standard_deviation_of_their_initial_state_shifts_in_PBEsol_eV": 0.2, "slope_of_the_layer's_initial_state_shifts_along_z_in_PBEsol_eV_per_nm": 0.2, "part of the line that is screening by the other layers, in the continuum model, eV": -0.55}], "the_same_atoms_in_the_clean_stack": [{"atom": "Si254", "place": "2.4 Å into the amorphous SiO₂ from interface 2", "bonds_angstrom": {"O97": 1.605, "O164": 1.612, "O196": 1.619, "O217": 1.625}, "iao_charge": 1.81, "Si 2p shift, eV": {"HSE06": 3.76, "r²SCAN": 3.86, "PBEsol": 3.45}, "parts_of_PBEsol's_shift_eV": {"initial_state": 1.54, "final_state": 1.91}}, {"atom": "Si228", "place": "1.2 Å into the amorphous SiO₂ from interface 2", "bonds_angstrom": {"O189": 1.591, "O164": 1.601, "O286": 1.624, "O281": 1.646}, "iao_charge": 1.77, "Si 2p shift, eV": {"HSE06": 3.5, "r²SCAN": 3.58, "PBEsol": 3.19}, "parts_of_PBEsol's_shift_eV": {"initial_state": 1.26, "final_state": 1.93}}, {"atom": "O126", "place": "0.9 Å into the amorphous HfO₂ from interface 2", "bonds_angstrom": {"Si230": 1.611, "Hf253": 2.012}, "bond_angles_degrees": [125], "iao_charge": -0.88, "O 1s shift, eV": {"HSE06": -1.21, "r²SCAN": -1.24, "PBEsol": -1.17}, "parts_of_PBEsol's_shift_eV": {"initial_state": -0.61, "final_state": -0.56}}], "with_the_defect": [{"charge": "0", "net_spin_moment_mu_B": 0, "Fermi levels at which our DFT code's HSE06 has it lowest of the charges that stayed at the defect, in eV over the valence edge of Si where that layer comes nearest, in a gap of 1.13 eV": [0.0, 1.13], "place": "1.6 Å into the amorphous SiO₂ from interface 2", "new_bonds_angstrom": {"Si228–Si254": 2.36}, "atoms_with_a_hole": [{"atom": "Si254", "which": "1.3 Å from the defect's centre", "place": "2.3 Å into the amorphous SiO₂ from interface 2", "bonds_angstrom": {"O97": 1.622, "O196": 1.632, "O217": 1.64, "Si228": 2.363}, "iao_charge": 1.4, "Si 2p shift, eV": {"HSE06": 3.17, "r²SCAN": 3.21, "PBEsol": 2.89}, "parts_of_PBEsol's_shift_eV": {"initial_state": 1.38, "final_state": 1.51}, "change_eV": {"HSE06": -0.6, "r²SCAN": -0.65, "PBEsol": -0.56}, "parts_of_PBEsol's_change_eV": {"initial_state": -0.16, "final_state": -0.4}, "size_check_eV": -0.03}, {"atom": "Si228", "which": "1.4 Å from the defect's centre", "place": "1.3 Å into the amorphous SiO₂ from interface 2", "bonds_angstrom": {"O189": 1.612, "O286": 1.645, "O281": 1.679, "Si254": 2.363}, "iao_charge": 1.31, "Si 2p shift, eV": {"HSE06": 2.93, "r²SCAN": 2.95, "PBEsol": 2.64}, "parts_of_PBEsol's_shift_eV": {"initial_state": 1.16, "final_state": 1.48}, "change_eV": {"HSE06": -0.58, "r²SCAN": -0.63, "PBEsol": -0.55}, "parts_of_PBEsol's_change_eV": {"initial_state": -0.1, "final_state": -0.45}, "size_check_eV": -0.02}, {"atom": "O126", "which": "2.9 Å from the defect's centre", "place": "0.8 Å into the amorphous HfO₂ from interface 2", "bonds_angstrom": {"Si230": 1.618, "Hf253": 2.032}, "bond_angles_degrees": [124], "iao_charge": -0.89, "O 1s shift, eV": {"HSE06": -1.11, "r²SCAN": -1.14, "PBEsol": -1.08}, "parts_of_PBEsol's_shift_eV": {"initial_state": -0.44, "final_state": -0.64}, "change_eV": {"HSE06": 0.1, "r²SCAN": 0.1, "PBEsol": 0.1}, "parts_of_PBEsol's_change_eV": {"initial_state": 0.17, "final_state": -0.07}, "size_check_eV": 0.0}], "near_atoms_angstrom": {"Si254": [0.46, 1.05, -0.72], "Si228": [0.94, -1.02, 0.32], "O217": [-0.98, 1.8, -0.52], "O189": [0.88, -1.94, -1.0], "O281": [0.28, -1.94, 1.57], "O196": [1.55, 2.03, 0.0], "O97": [0.73, 0.92, -2.31], "O286": [2.45, -0.84, 0.96], "O126": [1.03, 1.16, 2.44], "Si206": [-1.75, 2.47, 0.71], "O243": [-1.42, 1.8, 2.14], "Si230": [1.73, 2.35, 1.6], "O284": [-3.07, -0.01, 1.34], "O161": [-1.65, -3.06, -0.4], "O105": [-2.19, -1.69, -2.63], "Si85": [0.04, 0.8, -3.82], "Si175": [1.64, -3.14, -1.71]}, "PBEsol's initial-state changes of the near atoms' lines, with no hole, eV": {"Si254 2p": -0.16, "Si228 2p": -0.1, "O217 1s": 0.07, "O189 1s": 0.07, "O281 1s": -0.05, "O196 1s": -0.01, "O97 1s": -0.06, "O286 1s": -0.03, "O126 1s": 0.17, "Si206 2p": 0.07, "O243 1s": 0.03, "Si230 2p": 0.05, "O284 1s": 0.06, "O161 1s": 0.01, "O105 1s": 0.02, "Si85 2p": 0.01, "Si175 2p": 0.06}}], "agreement_of_the_functionals_on_the_changes": {"margin": 0.1, "all methods": {"on_each_atom's_sign": {"agree": 2, "disagree": 0, "too_close_to_tell": 1}, "on_each_pair's_order": {"agree": 2, "disagree": 0, "too_close_to_tell": 1}}, "r²SCAN against HSE06": {"on_each_atom's_sign": {"agree": 2, "disagree": 0, "too_close_to_tell": 1}, "on_each_pair's_order": {"agree": 2, "disagree": 0, "too_close_to_tell": 1}, "mean_difference": -0.0333, "mean_absolute_difference_as_percent_of_the_mean_size": 7.8, "mean_absolute_difference_in_changes_between_atoms_as_percent_of_their_mean_size": 7.1}, "PBEsol against HSE06": {"on_each_atom's_sign": {"agree": 2, "disagree": 0, "too_close_to_tell": 1}, "on_each_pair's_order": {"agree": 2, "disagree": 0, "too_close_to_tell": 1}, "mean_difference": 0.0233, "mean_absolute_difference_as_percent_of_the_mean_size": 5.5, "mean_absolute_difference_in_changes_between_atoms_as_percent_of_their_mean_size": 5.7}}, "median minutes for one hole on 32 CPUs, with each functional starting from the last one's orbitals": {"PBEsol": 12.1, "r²SCAN": 9.1, "HSE06": 49.4}, "run_times": ["single points of the ground state in VASP, in PBEsol, then r²SCAN, then HSE06, 2 runs (289 to 290 atoms): 3,285 to 6,382 s each on 32 vCPUs (AMD EPYC, Intel Xeon).", "single points with a core hole in VASP, in PBEsol, then r²SCAN, then HSE06, 22 runs (289 to 290 atoms): 3,127 to 9,476 s each on 32 vCPUs (AMD EPYC, Intel Xeon)."]}